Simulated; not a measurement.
{"material": "amorphous Ta₅₀Bi₃₀Ti₁₂Nb₈ oxide", "nominal_atomic_percent": {"Bi": 9.55, "Nb": 2.55, "O": 68.15, "Ta": 15.92, "Ti": 3.82}, "how_its_cells_were_made": "The learned potential PET-MAD-S 1.6 cooled 6 melts of about 100 atoms (starting temperature 4000 to 4300 K) at 89 to 95 K/ps, with its pressure corrected to DFT's, to 45% of their starting temperature, and then to 300 K in a few ps. VASP, in r²SCAN+rVV10 without spin, then relaxed each glass's atoms and volume at 0 K. Springs kept the hot anions from pairing. So fast a quench leaves more disorder than a real glass has, and the composition may really crystallise or unmix.", "cell": "Number 5 of 6. One cell's values scatter about the glass's.", "atoms_in_the_cell": {"Bi": 10, "Nb": 3, "O": 66, "Ta": 15, "Ti": 3}, "structure": {"method": "A learned potential's quench, last relaxed in r²SCAN+rVV10 by our DFT code.", "cubic_cell_side_angstrom": 11.341, "positions_angstrom": {"Bi": [[6.78, 10.15, 0.76], [9.53, 2.19, 0.88], [7.2, 1.28, 3.6], [6.9, 4.58, 5.93], [6.32, 9.08, 7.37], [0.41, 5.82, 8.56], [0.88, 7.12, 5.39], [1.62, 3.1, 6.14], [8.2, 4.95, 9.18], [11.26, 10.95, 9.06]], "Nb": [[4.06, 6.36, 8.72], [1.82, 0.56, 0.69], [3.64, 5.36, 4.1]], "O": [[3.04, 4.59, 9.92], [3.91, 2.3, 6.09], [1.6, 1.19, 4.97], [9.7, 4.29, 10.55], [0.63, 3.49, 8.77], [8.56, 3.4, 7.4], [10.91, 6.9, 10.66], [6.04, 8.07, 0.92], [7.24, 0.63, 7.5], [11.21, 0.33, 0.97], [9.33, 8.73, 9.04], [9.08, 9.74, 6.57], [7.57, 7.39, 7.29], [3.83, 4.86, 7.62], [8.42, 4.65, 4.52], [3.26, 2.2, 9.14], [2.44, 4.02, 4.41], [3.1, 9.98, 4.59], [3.08, 6.72, 5.16], [4.83, 7.62, 7.69], [5.13, 3.21, 10.96], [5.6, 5.34, 9.37], [0.9, 4.67, 11.21], [11.0, 3.22, 4.97], [1.78, 10.98, 8.01], [0.03, 7.79, 7.35], [5.68, 5.65, 1.17], [8.99, 9.5, 3.64], [10.95, 11.12, 3.36], [10.5, 9.59, 11.3], [10.75, 5.9, 3.73], [7.45, 2.31, 0.37], [7.86, 4.71, 1.27], [5.39, 4.94, 4.46], [0.89, 5.35, 6.48], [4.15, 7.12, 10.65], [1.86, 2.39, 0.76], [5.85, 2.75, 2.63], [5.9, 8.77, 5.35], [0.28, 9.93, 5.41], [9.55, 6.54, 1.5], [2.31, 7.39, 8.97], [4.56, 8.13, 3.02], [2.14, 11.18, 2.39], [10.16, 1.07, 7.88], [2.84, 8.39, 0.95], [8.56, 0.02, 1.57], [8.05, 6.8, 10.67], [4.03, 9.69, 9.59], [9.68, 7.51, 5.29], [8.45, 8.79, 1.03], [5.91, 10.49, 2.64], [5.81, 2.82, 7.94], [4.55, 0.24, 7.93], [3.51, 0.41, 11.13], [8.96, 2.5, 2.94], [10.93, 8.54, 2.49], [5.49, 0.08, 5.1], [9.61, 6.03, 8.06], [9.08, 0.77, 5.19], [1.64, 10.13, 10.57], [6.88, 2.41, 5.52], [1.18, 1.17, 10.02], [10.63, 4.01, 1.85], [7.7, 7.12, 3.06], [3.33, 5.83, 2.27]], "Ta": [[1.71, 3.23, 10.23], [8.68, 1.59, 6.92], [10.12, 10.2, 1.77], [4.91, 9.69, 4.1], [9.42, 7.95, 7.2], [4.66, 3.62, 9.16], [1.44, 10.95, 4.21], [5.34, 1.35, 6.57], [10.01, 4.07, 3.73], [2.76, 8.6, 10.38], [6.29, 3.6, 1.07], [3.13, 0.16, 9.21], [4.3, 7.19, 1.35], [9.56, 7.47, 3.32], [7.48, 6.64, 1.2]], "Ti": [[10.63, 5.27, 0.41], [9.57, 8.11, 10.73], [9.85, 10.41, 4.97]]}}, "density": {"method": "The volume that VASP's r²SCAN+rVV10 gave after the learned potential's quench.", "known_error": "It was 4% from the measured density (root mean square) in 45 oxide glasses and dense films.", "g_per_cm3": 7.15}, "thermal_conductivity": {"method": "Calculated by the harmonic theory of Allen and Feldman, in r²SCAN+rVV10 without spin, by our plane-wave PAW DFT code. That relaxed the cell's atoms again at its volume, to 0.003 eV/Å, and found its force constants by perturbation theory, at 500 eV and Γ. They were interpolated to 4×4×4 wavevectors, with the long-ranged forces of the Born charges. A mode's diffusivity sums its couplings to the others by the heat flux, and we gave that sum's delta function a Gaussian's standard deviation of 1 meV, which is four spacings of the lower half of the modes. The modes have Bose–Einstein statistics, and the structure is frozen at every temperature. Anharmonicity, the long free paths of sound waves, any electrons' heat and a film's interfaces are left out.", "known_error": "It usually reads low, and it failed its check on films. For about 55 bulk oxide glasses at room temperature, it gave a median 0.8 of the measured value, and 0.65 to 1.1 for eight in ten. About a quarter of those were measured as diffusivities, which we multiplied by our own heat capacities. For 19 oxide and nitride films the median was 0.8 too, but that range was 0.5 to 1.6, and it predicted the changes between one laboratory's films no better than assuming none. In–Zn and In–Ga–Zn oxides read 0.45 to 0.75, and no oxide of Hf or Zr could be checked. Other temperatures are nearly unchecked, and the cold values can be much lower still, as Si₃N₄'s was at 100 K.", "cautions": ["Some of these results are doubtful; see the notes after them."], "at_300_k_w_per_m_k": 0.569, "along_x_y_and_z_at_300_k_w_per_m_k": [0.525, 0.608, 0.575], "by_temperature_w_per_m_k": {"100 K": 0.31, "150 K": 0.407, "200 K": 0.478, "250 K": 0.531, "300 K": 0.569, "400 K": 0.62, "500 K": 0.648, "600 K": 0.666}, "notes_on_the_results": {"cautions": ["In this cell, some interpolated modes away from Γ are imaginary, and are left out."]}}, "dielectric_response": {"method": "Perturbation theory in r²SCAN+rVV10 by our DFT code, on a shifted 2×2×2 mesh, with the ions' part from the harmonic modes at Γ. One soft mode can dominate that part in a cell.", "known_error": "These weren't themselves checked against measurements. In 356 oxide cells both constants were a median 2% above those of a method in VASP, whose static constant erred by about 25% against measured oxides. That one was 1.6 to 1.8 times too high for five of nine films with much La or Zr, and only 0.4 to 0.6 of the four highest measured constants, those of Nb₂O₅, SrTa₂O₆, LaLuO₃ and a bismuth borate.", "electronic_dielectric_constant": 4.44, "static_dielectric_constant": 21.6, "mean_born_charges_e": {"Bi": 4.31, "Nb": 5.42, "O": -2.45, "Ta": 5.88, "Ti": 4.7}}, "run_times": ["r²SCAN+rVV10 relaxation, perturbation theory with a field and Allen–Feldman sums in our DFT code (97 atoms): 636 s on 16 vCPUs (AMD EPYC)."]}